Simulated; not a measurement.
{"material": "amorphous Zr₆₂Ti₃₈", "nominal_atomic_percent": {"Ti": 38.0, "Zr": 62.0}, "how_its_cells_were_made": "The learned potential PET-MAD-S 1.6 cooled 6 melts of about 100 atoms (starting temperature 1600 to 1800 K) at 43 to 130 K/ps, with its pressure corrected to DFT's, to 45% of their starting temperature, and then to 300 K in a few ps. VASP, in r²SCAN at one k-point, without spin, then relaxed each glass's atoms and volume at 0 K. So fast a quench leaves more disorder than a real glass has, and the composition may really crystallise or unmix.", "cell": "Number 2 of 3. One cell's values scatter about the glass's.", "atoms_in_the_cell": {"Ti": 38, "Zr": 62}, "structure": {"method": "A learned potential's quench, relaxed in r²SCAN by VASP.", "cubic_cell_side_angstrom": 12.82, "positions_angstrom": {"Ti": [[4.97, 3.19, 10.95], [11.25, 3.0, 1.64], [4.18, 6.08, 10.78], [9.76, 8.07, 2.82], [12.62, 6.45, 3.9], [8.84, 6.27, 10.94], [9.21, 11.6, 11.88], [5.98, 3.49, 4.54], [6.08, 9.07, 6.4], [11.07, 10.17, 10.33], [1.25, 12.11, 2.78], [11.18, 8.55, 5.25], [7.95, 6.54, 1.05], [4.78, 12.37, 12.18], [3.09, 10.83, 9.53], [0.41, 9.45, 11.74], [9.93, 1.79, 7.96], [1.6, 1.35, 4.81], [9.98, 9.85, 7.41], [7.91, 4.49, 6.51], [6.39, 5.18, 12.08], [2.5, 6.37, 4.92], [1.3, 1.96, 2.16], [6.5, 5.86, 9.33], [10.99, 12.12, 8.44], [0.11, 3.66, 3.83], [3.58, 4.61, 0.21], [1.67, 9.74, 1.38], [7.41, 11.35, 7.24], [4.73, 11.29, 7.34], [5.54, 5.75, 3.0], [3.47, 1.83, 0.36], [8.4, 12.44, 9.34], [2.14, 12.1, 0.12], [12.81, 10.02, 8.06], [5.96, 11.08, 9.94], [0.18, 5.42, 9.22], [2.25, 6.94, 2.21]], "Zr": [[9.65, 9.0, 12.77], [8.36, 9.38, 9.74], [10.37, 1.11, 10.84], [7.12, 1.05, 11.61], [4.65, 1.1, 5.89], [9.72, 12.43, 5.69], [11.6, 0.72, 3.36], [7.81, 1.2, 3.81], [6.19, 11.45, 4.46], [0.35, 7.23, 6.72], [11.52, 3.97, 11.46], [6.9, 8.84, 2.41], [11.03, 7.65, 8.83], [7.79, 6.66, 4.45], [5.26, 3.71, 7.98], [8.78, 11.19, 2.19], [1.68, 6.83, 12.11], [4.76, 7.3, 0.81], [12.59, 11.2, 5.51], [5.67, 0.81, 8.92], [2.46, 2.47, 8.02], [10.68, 5.68, 1.56], [6.55, 0.12, 1.53], [0.24, 1.56, 12.39], [6.69, 10.45, 12.61], [8.46, 4.13, 2.86], [8.77, 3.81, 12.64], [4.28, 10.76, 1.89], [2.03, 3.89, 10.78], [7.47, 1.66, 6.7], [3.11, 3.77, 5.78], [10.15, 4.69, 8.66], [5.34, 6.22, 6.2], [11.94, 11.68, 0.5], [0.07, 4.05, 6.67], [3.51, 9.54, 11.89], [11.55, 6.92, 11.61], [12.33, 1.07, 6.6], [2.97, 5.77, 8.13], [1.94, 12.29, 7.51], [4.87, 8.52, 9.06], [3.12, 4.07, 2.99], [7.81, 3.18, 9.65], [8.27, 7.23, 7.47], [3.99, 0.92, 3.04], [3.07, 0.86, 10.43], [4.38, 8.39, 3.96], [3.24, 11.31, 4.79], [0.46, 12.04, 10.41], [1.3, 8.92, 4.15], [0.72, 4.64, 1.06], [1.56, 8.14, 9.47], [12.37, 8.1, 1.43], [12.67, 2.3, 9.31], [10.45, 5.84, 5.77], [5.93, 3.21, 1.38], [11.41, 10.46, 3.16], [10.17, 2.83, 5.08], [6.61, 7.83, 11.48], [8.57, 9.59, 4.91], [9.48, 1.09, 1.01], [2.91, 8.99, 6.81]]}}, "density": {"method": "The volume that VASP's r²SCAN gave after the learned potential's quench.", "known_error": "Against 31 measured amorphous metals it was 3% high on average, and its root-mean-square error in a change was 9%.", "g_per_cm3": 5.89}, "resistivity": {"method": "Calculated by the Kubo–Greenwood formula, in r²SCAN without spin, by our plane-wave PAW DFT code, at 500 eV on a shifted 3×3×3 mesh. The formula's delta function is broadened to a half-width of 0.1 eV at 1/e of its height. The conductivity is averaged over the axes. The structure is VASP's relaxed one, with no thermal motion, so the temperature enters only by the Fermi function. Spin–orbit coupling, localisation beyond the cell, and a real sample's impurities, voids and surfaces are left out.", "known_error": "It narrowly missed our bar on 93 measured amorphous metals with under 40% of Mn, Fe and Co. It was about 10% low on average, and the root-mean-square error of the logarithm was 26% (32% among films), against 53% for one constant. By a split made afterwards, the 71 that are based on transition metals give 21% against 28%, with 83% of clearly different pairs in the right order, where our bar is 85%. All ten that measure over 300 µΩ cm came out at 0.4 to 0.7 of that. Only one of the 93 held nitrogen, and none was a boride or phosphide of an early transition metal.", "cautions": ["Some of these results are doubtful; see the notes after them."], "at_300_k_microohm_cm": 163.0, "at_other_broadenings_microohm_cm": {"0.05 eV": 167.0, "0.2 eV": 157.0, "0.4 eV": 147.0}, "notes_on_the_results": {"cautions": ["In this cell, the program found no broadening at which the conductivity is level at 300 K.", "Among the checked alloys that were calculated at 100 to 200 µΩ cm, one constant did as well as this method (22%), so a small difference from another such alloy may not be real."]}}, "density_of_states": {"method": "Our sums over the same levels, in r²SCAN without spin, by our plane-wave PAW DFT code, each broadened by exp(−x²/s²) with s = 0.15 eV, and counting both spins.", "known_error": "It wasn't checked against measurements. A measured Sommerfeld coefficient is larger than the bare one, by the electrons' coupling to vibrations and spins.", "at_the_fermi_level_per_ev_and_atom": 1.2}, "run_times": ["r²SCAN ground state and Kubo–Greenwood sums in our DFT code (100 atoms): 420 s on 16 vCPUs (AMD EPYC)."]}